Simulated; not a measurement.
{"what": "One Ar atom of 25 eV hits bare anatase TiO₂(101), along the normal, as an ion from a plasma would", "aimed_at": "point 1 of an evenly scattered sequence", "series": "Other records change one of the energy, the projectile, the angle, the aim and the surface.", "method": "Born–Oppenheimer dynamics on r²SCAN forces from plane-wave PAW DFT in VASP, at a cutoff of 400 eV, with the PAW files O_GW_new, Ti_sv_GW and Ar_GW, the Γ point, Gaussian smearing of 0.08 eV and no dipole correction. Our script moved the atoms by velocity Verlet, with a varying time step. The slab was relaxed in r²SCAN, to forces of 0.04 eV/Å, and starts at rest, with no thermal or zero-point motion. The Ar arrives as a neutral atom with 25 eV far from the surface, and stands for an ion that has been neutralised on its way in. The atoms at the slab's back are on weak springs, with friction and a mass of at least 16 daltons, so that they take up the shock as a deep solid would. Atoms over 4.3 Å to the side of the first contact have a weaker friction, which takes up what would have spread sideways, unless the projectile has touched them or they're off their sites. Spin-polarised states are tried as atoms come loose. They're also tried every 70 steps while a bond is broken. From 57 fs on, up to 32 more trials come every four steps while a recoil of B, C, N, O, S, Se, Mo or W that has been torn from its bonds has no moment, or has come back with a high spin (when a lower one is tried), and up to 20 of them every ten steps while a bond is broken and there's no spin. A torn recoil counts as loose. If a trial's state is lower, and the atom or group that gains the moment is loose, that gets the difference back as motion, having been pulled back by too high a state. Otherwise the difference is lost. Whatever comes clear of the slab is taken out of the cell, and its energy is corrected for the rest of its way by calculating it and the slab apart. The run ends 60 fs after the last atom had 1 eV or was on its way out, or at a limit of time or steps. It goes on for up to 510 fs after the hardest collision while a halogen, or a projectile heavier than He, is driven in and most of the energy is potential, since it may then rebound. If a bond has changed, an atom other than H is over 2 Å from its place, or the slab has gained or lost an atom, it's then relaxed with its back held, which is a sudden quench.", "surface": "The slab was cut from the bulk crystal, with 4 corrugated layers, of which the lowest is held. Its back is bare and relaxed. The cell is Ti₄₈O₉₆, over 116 Å², and 12.8 Å thick. Here only 30 atoms count as its back, and the rest are free.", "known_errors": "This is one trajectory, and no yield or mean. The first collision changes smoothly with the aim and the energy, but what leaves and what damage stays can change wholly with a shift of a few tenths of an Å, as a real surface's vibrations would bring. The surface is undamaged, where one under a plasma is soon disordered. The electrons stay in their ground state, so an ion's neutralisation energy and any heating of the electrons are left out. Along the part of its path that lies no more than 1 Å outside the slab, Lindhard and Scharff's formula puts the projectile's loss to them at 1.3 eV (5% of its energy), which is only a rough guide for so slow an atom, and ignores the slab's gap, which should lessen it. The usual cells' sizes and frictions were tested with the learned potential NEP89 and a ZBL repulsion, on 780 impacts of Ar at 25 to 75 eV on 13 surfaces, against cells of about 800 to 1,500 atoms, which for the amorphous ones were wider but no deeper. The projectile's fate was the same in 97%, and the energy that it kept differed by a mean 0.4% of the impact's. Where either cell lost an atom off its top, both lost as many in about 70%. The counts of broken bonds differed by 28% of their mean. This sort of impact hasn't been checked against measurements.", "depths": "Depths count down from the host's top, which is the highest atom of its own elements in the slab at rest, outside any loose molecule, and are negative above that. Bonds are judged by distance.", "first_atoms_near_the_line_of_flight_in_r²SCAN": [{"atom": "O", "depth_Å": 1.45, "off_the_line_by_Å": 0.27, "bonded_to": "3 Ti", "its_shortest_bond_Å": 1.93, "Bader_charge_e": -1.2}, {"atom": "Ti", "depth_Å": 0.87, "off_the_line_by_Å": 1.69, "bonded_to": "5 O", "its_shortest_bond_Å": 1.77, "Bader_charge_e": 2.25}, {"atom": "Ti", "depth_Å": 1.42, "off_the_line_by_Å": 1.94, "bonded_to": "6 O", "its_shortest_bond_Å": 1.83, "Bader_charge_e": 2.3}, {"atom": "O", "depth_Å": 3.49, "off_the_line_by_Å": 1.87, "bonded_to": "3 Ti", "its_shortest_bond_Å": 1.87, "Bader_charge_e": -1.16}], "outcome_in_r²SCAN": "The Ar is still trapped at the end, and once relaxed lies 1.8 Å beneath the host's top, 2.54 Å from the nearest Ti. Nothing leaves within 543 fs. Once relaxed, atoms of the slab that have moved by over 1 Å: 1 Ti and 4 O (the deepest began 3.5 Å beneath the host's top), of which 2 took a like atom's place. The furthest move is 3.01 Å. Bonds between its remaining atoms that are broken: 8 Ti–O. New ones: 4 Ti–O (1.79 to 2.16 Å).", "the_trajectory_in_r²SCAN": {"fs": 543, "steps": 211, "the_projectile's_greatest_depth_Å": 2.61, "its_closest_approaches_Å": {"O": 1.67, "Ti": 1.9}, "falls_to_a_lower_electronic_state": ["0.15 eV at 59 fs"], "greatest_kinetic_energy_of_one_of_the_slab's_atoms_eV": {"O": {"in_the_trajectory": 9.3, "from_a_head-on_collision_of_two_free_atoms": 20.42}, "Ti": {"in_the_trajectory": 1.21, "from_a_head-on_collision_of_two_free_atoms": 24.8}}, "where_the_energy_is_at_the_end_eV": {"the_motion_of_all_that_left": 0.0, "the_motion_of_all_that_stayed": 3.8, "potential_energy": 11.83, "taken_up_by_friction": 9.57, "lost_in_changes_of_electronic_state": 0.15, "lost_by_the_total's_error": -0.35}, "some_steps": {"columns": ["fs", "the projectile's depth, Å", "its kinetic energy, eV", "its nearest atom, Å", "the slab's kinetic energy, eV", "the potential energy, eV"], "rows": [[1.2, -3.07, 25.03, "O 4.03", 0.0, -0.03], [7.1, -2.42, 25.07, "O 3.56", 0.0, -0.06], [13.0, -1.77, 25.07, "Ti 3.13", 0.0, -0.03], [18.9, -1.12, 24.4, "O 2.59", 0.01, 0.64], [24.9, -0.5, 20.39, "O 2.00", 0.17, 4.5], [31.3, 0.06, 10.08, "O 1.67", 3.38, 11.64], [32.7, 0.15, 8.01, "O 1.67", 4.98, 12.1], [48.4, 0.7, 2.27, "Ti 2.14", 9.09, 13.68], [139.6, 1.77, 0.29, "Ti 2.41", 7.87, 15.78], [262.6, 2.59, 0.14, "O 2.45", 6.84, 13.84], [387.0, 2.17, 0.13, "Ti 2.39", 4.94, 13.03], [513.0, 1.91, 0.27, "Ti 2.32", 3.84, 11.92]]}}, "the_hardest_collision": {"about": "The step with the greatest force on the projectile, before anything had left. Its potential energy counts from the slab at rest and the projectile far away, and is a single point in each method on r²SCAN's structures.", "fs": 31.3, "depth_Å": 0.06, "nearest_atom": "O", "distance_Å": 1.67, "r²SCAN_force_eV_per_Å": 23.6, "the_projectile's_kinetic_energy_eV": 10.08, "potential_energy_eV": {"r²SCAN": 11.64, "r²SCAN+rVV10": 11.43, "PBEsol": 10.77, "RPBE": 12.29, "HSE06": 11.82}, "the_methods'_spread": "1.52 eV, which is 6% of the impact's energy"}, "afterwards": {"about": "The slab was relaxed in r²SCAN to forces of 0.07 eV/Å, which can leave a few tenths of an eV of strain. The lasting energy is that of this slab over the untouched slab's and the free projectile's. The other methods' are single points on r²SCAN's structures.", "lasting_energy_eV (negative is downhill)": {"r²SCAN": 3.93, "r²SCAN+rVV10": 3.86, "PBEsol": 3.67, "RPBE": 3.83}, "methods_on_its_sign": "they agree", "starting_places_with_no_like_atom_within_1_Å": "1 Ti and 2 O", "the_projectile's_place": "0.31 -0.74 -1.84", "the_furthest_moves_of_over_1_Å": ["O from 0.07 -0.26 -1.45 to 2.14 -0.27 -3.64", "O from 1.96 -0.27 -3.49 to 3.71 0.00 -1.27", "O from 3.85 -0.26 -1.45 to 3.59 0.85 1.12", "Ti from 1.96 -0.66 -1.42 to 2.55 -0.25 0.18", "O from 1.96 1.17 -0.61 to 1.19 0.99 0.04"]}, "starting_structure": {"about": "36 atoms at and beneath the first contact, relaxed in r²SCAN. All places are in Cartesian Å, with x and y from the aim, and z from the host's top. The line of flight crosses x = y = 0 at z = 2.01.", "cell": [[0.0, 10.247, 0.0], [-11.325, 0.0, 0.0], [0.0, 0.0, 26.8]], "r²SCAN_gap_on_these_k-points_eV": 2.95, "atoms": ["O -1.85 -1.83 -0.01", "O 1.96 -1.82 0.00", "O 0.10 3.30 0.00", "O -3.71 3.30 0.00", "O 3.81 3.30 -0.01", "O 1.96 1.17 -0.61", "O -1.82 1.18 -0.63", "O 0.06 -3.94 -0.63", "Ti 0.07 1.69 -0.87", "Ti -1.83 -3.44 -0.87", "Ti 1.96 -3.43 -0.86", "Ti -3.71 1.69 -0.86", "Ti 3.84 1.69 -0.87", "Ti -1.83 -0.66 -1.42", "Ti 1.96 -0.66 -1.42", "Ti 0.08 4.46 -1.42", "O -3.71 -0.25 -1.44", "O 0.07 -0.26 -1.45", "O 3.85 -0.26 -1.45", "O -1.82 4.86 -1.45", "O 0.10 2.62 -2.37", "O 1.96 -2.50 -2.37", "O -3.71 2.62 -2.37", "O -1.85 -2.50 -2.37", "O 3.81 2.62 -2.37", "O 1.96 -0.27 -3.49", "O -1.85 -0.27 -3.49", "Ti -1.82 -2.05 -4.35", "Ti 1.96 -2.05 -4.34", "Ti 0.07 3.07 -4.35", "O 0.06 -2.46 -4.37", "O -1.82 2.66 -4.37", "O 1.96 2.65 -4.38", "O 0.06 1.18 -5.00", "Ti -1.83 0.79 -5.03", "Ti 1.96 0.78 -5.03"]}, "run_times": ["r²SCAN relaxation in VASP (144 atoms): 3,898 s on 32 vCPUs (AMD EPYC).", "single points of a free atom or molecule in VASP, in several spin states (r²SCAN) (1 atoms): 32 s on 16 vCPUs (AMD EPYC).", "a leg of a r²SCAN trajectory in VASP, 8 runs (145 atoms): 3,145 to 8,401 s each on 32 vCPUs (AMD EPYC, Intel Xeon).", "single points in VASP (r²SCAN, r²SCAN+rVV10, PBEsol, RPBE), 3 runs (144 to 145 atoms): 876 to 1,142 s each on 32 vCPUs (AMD EPYC, Intel Xeon).", "single points of a free atom or molecule in VASP, in several spin states (r²SCAN, r²SCAN+rVV10, PBEsol, RPBE) (1 atoms): 54 s on 16 vCPUs (AMD EPYC).", "r²SCAN relaxation in VASP, after an impact, 2 runs (145 atoms): 1,985 to 6,692 s each on 32 vCPUs (AMD EPYC).", "r²SCAN single point in VASP, with Bader's charges by critic2 (144 atoms): 581 s on 32 vCPUs (AMD EPYC).", "single points in VASP (r²SCAN, HSE06), 2 runs (144 to 145 atoms): 4,647 to 5,854 s each on 32 vCPUs (AMD EPYC).", "single points of a free atom or molecule in VASP, in several spin states (r²SCAN, HSE06) (1 atoms): 52 s on 16 vCPUs (AMD EPYC)."]}